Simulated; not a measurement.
{"formula": "LiZnPO4", "space_group": "Cc", "property": "relaxed structure and ground state", "method": {"name": "HSEsol", "program": "dft", "in_general": "The crystal is relaxed with density functional theory in a plane-wave PAW code, using HSEsol, a hybrid of PBEsol with a quarter of exact exchange at short range, with spin. DFT starts from a learned potential's guess (PET-MAD or PET-OMat) where that lies near the starting structure, and from the starting structure too where the guess goes far. A few collinear magnetic orders are tried wherever a moment survives, and the relaxation keeps the starting symmetry unless such an order lowers it. All this is at 0 K, for perfectly ordered crystals, without zero-point energy, spin–orbit coupling, a Hubbard U or long-range dispersion forces. Here r²SCAN relaxes each crystal first and searches its magnetic orders. HSEsol then relaxes it again on a coarser k-mesh, and its energy is corrected to the usual mesh by the change that r²SCAN shows between the two. In HSE06, where we tested it, that leaves an error of about 2 meV per atom in an insulator, and up to 20 in a metal. Where both functionals give a crystal no moments and a gap of over 0.15 eV, and r²SCAN shows that the coarser mesh displaces its structure, that is corrected in the same way.", "caveats": ["HSEsol keeps HSE06's screening length, which HSE06's authors chose partly by its agreement with 13 solids' measured band gaps, and this crystal may have been among them."]}, "values": {"volume_Å3_per_atom": 11.82, "density_g_per_cm3": 3.36, "formation_energy_eV_per_atom": -2.328, "band_gap_eV": 6.3, "least_direct_gap_eV": 6.34, "magnetic_order": "none"}, "structure": {"cell": {"a": 17.163, "b": 9.696, "c": 17.041, "beta": 111}, "sites": [["Li", "4a", 0, 0.0306, 0], ["Li", "4a", 0.0275, 0.4397, 0.4979], ["Li", "4a", 0.0346, 0.3191, 0.7477], ["Li", "4a", 0.0663, 0.2129, 0.2495], ["Li", "4a", 0.2462, 0.2835, 0.9981], ["Li", "4a", 0.2811, 0.1935, 0.4984], ["Li", "4a", 0.2851, 0.0697, 0.7484], ["Li", "4a", 0.3156, 0.462, 0.2494], ["Zn", "4a", 0.1215, 0.2147, 0.623], ["Zn", "4a", 0.154, 0.3162, 0.1233], ["Zn", "4a", 0.1606, 0.4385, 0.373], ["Zn", "4a", 0.1865, 0.032, 0.8724], ["Zn", "4a", 0.372, 0.0346, 0.1227], ["Zn", "4a", 0.4033, 0.4312, 0.6237], ["Zn", "4a", 0.4084, 0.309, 0.8728], ["Zn", "4a", 0.4394, 0.2162, 0.3734], ["P", "4a", 0.1898, 0.0301, 0.0606], ["P", "4a", 0.2171, 0.4393, 0.5618], ["P", "4a", 0.2193, 0.31, 0.81], ["P", "4a", 0.2496, 0.2176, 0.3115], ["P", "4a", 0.4375, 0.2812, 0.0602], ["P", "4a", 0.4688, 0.1898, 0.5623], ["P", "4a", 0.4712, 0.0604, 0.8098], ["P", "4a", 0.4977, 0.469, 0.3116], ["O", "4a", 0.0103, 0.1869, 0.8242], ["O", "4a", 0.0157, 0.2527, 0.6369], ["O", "4a", 0.0447, 0.4034, 0.0769], ["O", "4a", 0.0503, 0.3539, 0.3255], ["O", "4a", 0.0756, 0.0302, 0.3011], ["O", "4a", 0.1129, 0.0345, 0.5713], ["O", "4a", 0.1393, 0.3517, 0.5487], ["O", "4a", 0.1456, 0.4087, 0.7939], ["O", "4a", 0.1717, 0.2522, 0.2348], ["O", "4a", 0.1753, 0.1857, 0.0471], ["O", "4a", 0.2003, 0.4722, 0.9826], ["O", "4a", 0.2077, 0.0314, 0.4859], ["O", "4a", 0.2035, 0.2135, 0.7346], ["O", "4a", 0.2293, 0.2187, 0.8867], ["O", "4a", 0.235, 0.463, 0.1369], ["O", "4a", 0.2356, 0.2811, 0.3881], ["O", "4a", 0.26, 0.0615, 0.3245], ["O", "4a", 0.2671, 0.0002, 0.1391], ["O", "4a", 0.2933, 0.3466, 0.5766], ["O", "4a", 0.2989, 0.3947, 0.826], ["O", "4a", 0.3277, 0.2762, 0.3002], ["O", "4a", 0.361, 0.2171, 0.0718], ["O", "4a", 0.3907, 0.1021, 0.5478], ["O", "4a", 0.3967, 0.1575, 0.7941], ["O", "4a", 0.4202, 0.4984, 0.7341], ["O", "4a", 0.4253, 0.4374, 0.0483], ["O", "4a", 0.4518, 0.2226, 0.9827], ["O", "4a", 0.4546, 0.0362, 0.2345], ["O", "4a", 0.4548, 0.2822, 0.4853], ["O", "4a", 0.4836, 0.0298, 0.3876], ["O", "4a", 0.4814, 0.4687, 0.8871], ["O", "4a", 0.485, 0.2852, 0.6384]], "relaxed_in": "HSEsol", "starting_structure": "a measured one from the Crystallography Open Database", "before_relaxation": {"space_group": "Cc", "cell": {"a": 17.266, "b": 9.738, "c": 17.092, "beta": 111.03}, "sites": [["Li", "4a", 0, 0.031, 0], ["Li", "4a", 0.0293, 0.44, 0.4989], ["Li", "4a", 0.0356, 0.319, 0.7464], ["Li", "4a", 0.0679, 0.215, 0.2484], ["Li", "4a", 0.2471, 0.285, 0.9992], ["Li", "4a", 0.2838, 0.191, 0.4938], ["Li", "4a", 0.2854, 0.071, 0.7476], ["Li", "4a", 0.3157, 0.46, 0.2483], ["Zn", "4a", 0.1221, 0.2136, 0.6281], ["Zn", "4a", 0.1544, 0.3172, 0.1271], ["Zn", "4a", 0.1615, 0.4375, 0.3762], ["Zn", "4a", 0.187, 0.0344, 0.8756], ["Zn", "4a", 0.3726, 0.036, 0.1266], ["Zn", "4a", 0.4036, 0.4303, 0.6276], ["Zn", "4a", 0.4088, 0.3107, 0.8759], ["Zn", "4a", 0.4402, 0.2149, 0.3765], ["P", "4a", 0.1895, 0.0307, 0.0626], ["P", "4a", 0.2177, 0.4367, 0.5641], ["P", "4a", 0.2205, 0.3113, 0.8123], ["P", "4a", 0.2504, 0.2164, 0.3139], ["P", "4a", 0.4376, 0.283, 0.0622], ["P", "4a", 0.4686, 0.188, 0.5646], ["P", "4a", 0.4713, 0.0624, 0.8121], ["P", "4a", 0.4988, 0.4687, 0.3136], ["O", "4a", 0.0114, 0.1869, 0.8271], ["O", "4a", 0.0153, 0.2495, 0.6387], ["O", "4a", 0.0448, 0.4043, 0.0798], ["O", "4a", 0.0503, 0.352, 0.3279], ["O", "4a", 0.0768, 0.0291, 0.3028], ["O", "4a", 0.1136, 0.0322, 0.5742], ["O", "4a", 0.1401, 0.3489, 0.5498], ["O", "4a", 0.1464, 0.4101, 0.7956], ["O", "4a", 0.1727, 0.2503, 0.2373], ["O", "4a", 0.1744, 0.1859, 0.0493], ["O", "4a", 0.2001, 0.472, 0.9823], ["O", "4a", 0.2051, 0.033, 0.4848], ["O", "4a", 0.2047, 0.2149, 0.737], ["O", "4a", 0.2314, 0.217, 0.8909], ["O", "4a", 0.2351, 0.465, 0.1395], ["O", "4a", 0.2383, 0.283, 0.3922], ["O", "4a", 0.2611, 0.0607, 0.3275], ["O", "4a", 0.2669, 0.0009, 0.141], ["O", "4a", 0.2934, 0.3449, 0.5796], ["O", "4a", 0.2993, 0.397, 0.8293], ["O", "4a", 0.328, 0.2743, 0.3016], ["O", "4a", 0.361, 0.2195, 0.0747], ["O", "4a", 0.391, 0.1002, 0.5491], ["O", "4a", 0.3967, 0.1595, 0.7953], ["O", "4a", 0.4207, 0.4997, 0.7369], ["O", "4a", 0.4252, 0.4388, 0.0495], ["O", "4a", 0.453, 0.226, 0.9884], ["O", "4a", 0.4561, 0.0346, 0.237], ["O", "4a", 0.4561, 0.277, 0.4912], ["O", "4a", 0.4825, 0.024, 0.3884], ["O", "4a", 0.4821, 0.473, 0.888], ["O", "4a", 0.4835, 0.2826, 0.6402]]}}, "measured": ["The calculation began from the structure of COD 1529902 (Comptes Rendus Hebdomadaires des Seances de l'Academie des Sciences, Serie C, Sciences Chimiques (1966-) 309 199 1989)."], "notes_on_the_results": {"notes": ["Relaxed LiZnPO₄: space group Cc, 112 atoms in the primitive cell, 11.82 Å³ per atom, 3.36 g/cm³", "Neighbours: Li1, Li2, Li5, Li6 and Li8 have 4 O at 1.92 to 2.02 Å [LiO₄, with angles of 99 to 129°]. Li3, Li4 and Li7 have 4 O at 1.90 to 1.98 Å [LiO₄ tetrahedron, angles 103 to 116°]. Zn1, Zn2, Zn3, Zn4, Zn5, Zn6, Zn7 and Zn8 have 4 O at 1.91 to 1.96 Å [ZnO₄ tetrahedron, angles 99 to 128°]. P1, P2, P3, P4, P5, P6, P7 and P8 have 4 O at 1.53 to 1.54 Å. O1, O2, O3, O4, O5, O6, O7, O8, O9, O10, O11, O12, O13, O14, O15, O16, O17, O18, O19, O20, O21, O22, O23, O24, O25, O26, O27, O28, O29, O30, O31 and O32 have 1 P at 1.53 to 1.54 Å, 1 Zn at 1.91 to 1.96 Å and 1 Li at 1.90 to 2.02 Å. The shortest Li–Zn distance is 3.06 Å.", "Formation energy: −2.328 eV per atom, from bcc Li (space group Im-3m), hcp Zn (space group P6_3/mmc), black P (space group Cmce; measured enthalpies usually start from red P or else from white P, which lies higher) and O₂ molecules.", "Magnetism: no moments.", "r²SCAN had relaxed the crystal to 11.95 Å³ per atom.", "Band gap (HSEsol): 6.30 eV, indirect, from a point near k = (0, 0.43, 0) to Γ. At their nearest, the two edges' k-points lie 0.28 Å⁻¹ apart. The least direct gap is 6.34 eV, at Γ. On this structure r²SCAN's gap is 5.06 eV, and its least direct gap is 5.11 eV. Here k is in the reciprocal axes of the conventional cell."]}, "run_times": {"this_calculation": ["The learned potential PET-MAD, first guess at the structure, which DFT may not use (112 atoms): 46 s on 4 vCPUs (AMD EPYC).", "r²SCAN single point, 4 runs (112 atoms): from 21 s (3 k-points) to 94 s (15 k-points, spin-polarised) on 16 vCPUs (Intel Xeon), summing to 4.6 min.", "r²SCAN relaxation (112 atoms, 15 k-points, 4 steps): 2.3 min on 16 vCPUs (Intel Xeon).", "HSEsol relaxation (112 atoms, 3 k-points, 6 steps): 21 min on 32 vCPUs (AMD EPYC).", "r²SCAN single point with band energies, 2 runs (112 atoms, 15 k-points): 2.4 min (bands at 13 k-points) and 3.3 min (bands at 33 k-points) on 16 vCPUs (Intel Xeon).", "HSEsol single point with band energies (112 atoms, 3 k-points, bands at 1 k-point): 4.5 min on 32 vCPUs (AMD EPYC).", "Together these used 17 vCPU-hours."]}}